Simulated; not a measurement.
{"formula": "SrCaGa2Al2", "space_group": "P-3m1", "property": "relaxed structure and formation energy", "method": {"name": "r²SCAN", "program": "dft", "known_error": "On alloys and other crystals with few anions or none in our tests, it missed measured formation enthalpies by 0.05 eV per atom and volumes by 1.5% on average. Its competing phases and elements may have used any of our builds. Put on one zero, their energies agreed within 0.13 meV per atom in nine of ten, but about one magnetic run in fifty ended in another state."}, "notes": ["The hull is built from a list of measured and predicted phases of these elements, in the same method. Most of those were relaxed by a learned potential and then loosely by DFT, which in a few left the potential's cell as it was.", "The states at the Fermi level are averaged over about 0.1 eV.", "The formation energy is relative to fcc Sr (ferromagnetic in r²SCAN, unlike the real metal; the moments lower that metal by about 8 meV per Sr atom), fcc Ca, α-Ga and fcc Al.", "Our list of phases has no other structure of this formula, so none was compared."], "caution": "Some of these results are doubtful; see the notes after them.", "structure": {"cell": {"a": 4.374, "c": 9.08}, "sites": [["Sr", "1a", 0, 0, 0], ["Ca", "1b", 0, 0, 0.5], ["Ga", "2d", "1/3", "2/3", 0.264], ["Al", "2d", "1/3", "2/3", 0.7364]], "relaxed_in": "r²SCAN", "before_relaxation": {"source": "a calculated one from the Alexandria database", "space_group": "P-3m1", "cell": {"a": 4.503, "c": 8.287}, "sites": [["Sr", "1a", 0, 0, 0], ["Ca", "1b", 0, 0, 0.5], ["Ga", "2d", "1/3", "2/3", 0.2766], ["Al", "2d", "1/3", "2/3", 0.7254]]}}, "values": {"formation_energy_eV_per_atom": -0.452, "energy_above_hull_meV_per_atom": 31, "cohesive_energy_eV_per_atom": 3.24, "band_gap_eV": 0.0, "states_at_fermi_level_per_eV_per_atom": 0.29, "unenhanced_sommerfeld_coefficient_mJ_per_K2_per_mol_of_atoms": 0.68, "density_g_per_cm3": 3.54, "volume_Å3_per_atom": 25.08, "magnetic_order": "ferrimagnetic", "kind_of_order_is_decided_in_this_method": true, "net_moment_μB_per_formula_unit": 0.14, "dimensions_of_bonding": 3, "is_polar": false, "nearest_neighbours_Å": {"Ga–Al": 2.53, "Ca–Ga": 3.31, "Sr–Al": 3.48}, "neighbours": {"Sr": "6 Al at 3.48 Å and 6 Ga at 3.48 Å", "Ca": "6 Ga at 3.31 Å and 6 Al at 3.31 Å", "Ga": "3 Al at 2.53 Å, 3 Ca at 3.31 Å and 3 Sr at 3.48 Å", "Al": "3 Ga at 2.53 Å, 3 Ca at 3.31 Å and 3 Sr at 3.48 Å"}, "lowest_mixture_of_other_formulas": [{"formula": "CaAl2", "space_group": "Fd-3m", "share_of_atoms": 0.5, "formation_energy_eV_per_atom": -0.363, "structure_is_from": "the Materials Project"}, {"formula": "SrGa2", "space_group": "P6/mmm", "share_of_atoms": 0.5, "formation_energy_eV_per_atom": -0.602, "structure_is_from": "the Materials Project"}], "energy_above_that_mixture_meV_per_atom": 31}, "notes_on_the_results": {"notes": ["DFT reaches this structure both by itself and after a learned potential has taken the relaxation's first steps. No distortion of lower symmetry was looked for, except any that an order of spins or orbitals brings, so the crystal may be unstable against one.", "DFT often gives a metal weak moments that the real one lacks, so this one's may not be real.", "Its electrons could fill whole bands, but these overlap the next by at least 0.99 eV."]}, "run_times": {"relaxation_and_ground_state": ["The learned potential PET-MAD, first guess at the structure, which DFT may not use (6 atoms): 9 s on 4 vCPUs (Intel Xeon).", "r²SCAN single point, 7 runs (6 atoms): from 6 s (243 k-points, light settings) to 24 s (726 k-points, spin-polarised) on 4 vCPUs (AMD EPYC), summing to 85 s.", "r²SCAN relaxation (6 atoms, 300 k-points, spin-polarised, 5 steps): 15 s on 16 vCPUs (AMD EPYC).", "r²SCAN relaxation, 3 runs (6 atoms): from 10 s (108 k-points, spin-polarised, 2 steps) to 23 s (144 k-points, spin-polarised, 7 steps) on 4 vCPUs (AMD EPYC), summing to 51 s.", "r²SCAN single point with band energies (6 atoms, 726 k-points, bands at 208 k-points, spin-polarised): 7 s on 16 vCPUs (AMD EPYC).", "Together these used 16 vCPU-minutes."]}}